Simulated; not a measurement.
{"formula": "ZnBe2S3", "space_group": "Fdd2", "property": "point defect", "of": {"defect": "Li on Be's site", "site": ["Be", "8a", 0, 0, 0.4999]}, "method": {"name": "HSE06 supercell at one k-point, with the atoms held where r²SCAN left them after a search in PBEsol, and corrected for its size", "program": "VASP 6.6.1, with our DFT code for the band gap and the permittivities, and pydefect 0.10.1 for the correction", "known_error": "Only two deep acceptors' levels were checked, which were 0.06 and 0.13 eV deeper than measured; it binds localised holes less deeply than our study in r²SCAN, by up to 2 eV in the widest gaps."}, "notes": ["This Li has no valence electron left to give once the defect's charge is −1, so at +1 the further holes are on the host's atoms. Only the nearest neighbours are listed, so longer bonds may be left out.", "The remaining notes are on the crystal's structure and ground state.", "The gap in r²SCAN is typically 20 to 30% too narrow, by our tests."], "caution": "Some of these results are doubtful; see the notes after them.", "values": {"host_band_gap_eV": 4.1, "stable_charges": null, "transition_levels": [{"charges": "+1/0", "above_valence_band_eV": null, "below_conduction_band_eV": null}, {"charges": "0/-1", "above_valence_band_eV": null, "below_conduction_band_eV": null}]}, "structure": {"cell": {"a": 7.148, "b": 21.424, "c": 10.031}, "sites": [["Zn", "16b", 0.0017, 0.1696, 0], ["Be", "8a", 0, 0, 0.0005], ["Be", "8a", 0, 0, 0.4999], ["Be", "16b", 0.0009, 0.1656, 0.4991], ["S", "16b", 0.0018, 0.2576, 0.1332], ["S", "16b", 0.0161, 0.4212, 0.6233], ["S", "16b", 0.0162, 0.0825, 0.6174]], "relaxed_in": "r²SCAN", "starting_structure": "a calculated one from the Alexandria database"}, "ground_state": {"method": "r²SCAN", "program": "our DFT code", "energy_above_hull_meV_per_atom": 19, "magnetic_order": "none"}, "notes_on_the_results": {"notes": ["Charges from +1 to −1 were calculated, in a supercell of 72 atoms whose images lie 10.0 Å apart. There, at one mean-value k-point, away from Γ, VASP relaxed eleven defect structures with PBEsol, and then, with r²SCAN, the best at each charge that the defect held. A relaxation stops, often at its first step in the second functional, once it is predicted to gain under 4 meV more in the first or 8 meV in the second, and that gain is counted. One that runs out of steps may have up to 50 meV left. The size correction (after Kumagai and Oba) uses a static permittivity of 7.7 to 7.8 by axis. Of three sites it is on the one that is lowest at a charge of −1, by 0.18 and 0.26 eV in PBEsol. Its other charges were started only there, and on another site its levels may differ.", "VASP then ran HSE06 on four of the defect's structures and on the perfect cell, with the atoms held. Those are the states that were stable in r²SCAN or might become so, and the hybrid hasn't tested any other charge. The valence-band top is the perfect cell's highest level, moved by r²SCAN's step from its k-point to the true top, and the gap of 4.1 eV is HSE06's by our DFT code.", "As the Fermi level rises through the gap, the defect's charge seems to go from +1 to 0, then −1. (+1/0) isn't settled: at a charge of 0, the study in r²SCAN, with self-interaction taken out, traps its hole, and the hybrid binds it less than that study does, and by under 0.6 eV if at all, on a structure from that study. The charge of +1 may not be stable at all, since the state at a charge of 0 may lie lower. (0/−1) isn't settled: at a charge of 0, the study in r²SCAN, with self-interaction taken out, traps its hole, and the hybrid binds it less than that study does, and by under 0.6 eV if at all, on a structure from that study. Whatever that state's energy, the charges +1 and −1 cross 0.17 eV above the valence-band top and 3.93 eV below the conduction-band bottom, so the acceptor level is at least that deep.", "Counting from the valence-band top, the study from r²SCAN's energies, in the same gap, has (0/−1) at 0.46 eV. That study's energy at a charge of 0 isn't plain r²SCAN's, whose self-interaction tends to spread a carrier. The trapped hole's energy is taken from its orbital, as calculated in the same structure without that carrier.", "At a charge of −1, it has 4 S at 2.32 Å, where Be had 4 S at 2.14 Å. At a charge of +1, it has 4 S at 2.20 to 2.34 Å, where Be had 4 S at 2.14 Å, and lies 0.5 Å off the site, and 2 S atoms have moved 0.8 Å off their sites, and two S have formed a bond of 2.13 Å.", "With self-interaction taken out, the study in r²SCAN traps a hole 0.46 eV from the valence-band top, at a charge of 0. Methods can differ by half an eV or more on such a carrier, even on one structure.", "These further numbers aren't settled. A state at a charge of 0 isn't counted, since a carrier is bound less than in r²SCAN with its self-interaction taken out. If it is counted, then by HSE06's own states, at +1, 0 and −1, (+1/0) lies 0.08 eV above the valence-band top, and (0/−1) lies 0.26 eV above the valence-band top. The energy of so spread a hole depends on the cell. At its one k-point, the perfect crystal's highest filled level lies 0.15 eV below the valence-band top, and the hole gains up to 0.11 eV by exchange with itself.", "No starting structure put a second hole into the first one's distortion, so a state with two may lie lower than any here, which would deepen its level or add one.", "HSE06 often makes so wide a gap too narrow, by a few tenths of an eV or, in the widest, by over 2 eV, so levels may lie further from one edge or both than is given, and one just inside the true gap may be missed."]}, "run_times": {"this_property": ["Our DFT code, r²SCAN single point (24 atoms, 32 k-points): 13 s on 4 vCPUs (Intel Xeon).", "Our DFT code, HSE06 single point with band energies (24 atoms, 15 k-points, bands at 1 k-point): 45 s on 16 vCPUs (AMD EPYC).", "Our DFT code, r²SCAN single point with band energies (24 atoms, 63 k-points, bands at 4 k-points): 18 s on 4 vCPUs (Intel Xeon).", "Our DFT code, r²SCAN DFPT Γ-point phonons, permittivity and Born charges with their ground state (24 atoms, 32 k-points, further k-points of its own for the field's response): 78 s on 16 vCPUs (AMD EPYC).", "pydefect, finite-size charge corrections, 19 runs: 2 to 6 s each on 4 vCPUs (AMD EPYC), summing to 67 s.", "Its runs, timed or not, include those on the perfect crystal, and the semilocal search for the defect's structures."]}}